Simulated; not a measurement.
{"molecule": "Si(NMe2)3(OiPr)", "what": "The cross section and rate for the ionisation of tris(dimethylamino)(isopropoxy)silane by electrons, with its polarisability, in the gas", "formula": "C9H25N3OSi", "ligands": {"NMe2": "dimethylamido", "OiPr": "isopropoxo"}, "about": "Each species is calculated as one molecule in vacuum, in its lowest form found. Molecules are chosen to fill series, and some have never been made.", "series": ["The ions of Si(OiPr)X3, in the gas", "The ions of Si(NMe2)3X, in the gas"], "method": {"structure": "The lowest form found of the neutral, a singlet, from starts that the learned potential OrbMol-v2 proposed. It was relaxed in ωB97X-D3(BJ), in PySCF.", "cross_section": "The binary-encounter-Bethe (BEB) model of Kim and Rudd (Phys. Rev. A 50, 3954), a formula with no fitted constant, on the binding and kinetic energies of Hartree–Fock orbitals from PySCF 2.15.1. Those are in def2-TZVP. The level with the largest share (98%) of the orbital that ωB97X-D3(BJ)'s ion lacks is moved to ωB97M-V's vertical ionisation energy, as is any that lies above that, and the others keep Hartree–Fock's energies, which are often too deep. The rates depend strongly on those levels, so they're rougher than the peak. It's the total over all the ions that a collision gives, but leaves out excitation followed by autoionisation. Orbitals of like energies are listed together. Atoms beyond Ne have that basis uncontracted, and SBKJC core potentials, after Huo and Kim (Chem. Phys. Lett. 319, 576). Ionisation from those cores is left out.", "on_G₀W₀'s_levels": "The same sum, on ωB97X-D3(BJ)'s orbitals in that basis, with their binding energies from PySCF's G₀W₀ (density-fitted, by analytic continuation), and with no level moved. Each estimates a band of the photoelectron spectrum, without spin–orbit coupling, though beyond about 20 eV a real band often breaks up into satellites. Levels that DFT puts deeper than 40 eV only keep DFT's energies, and are marked so. A level's make-up is Löwdin's, in the free atoms' orbitals.", "dipole_and_polarisability": "ωB97M-V without its VV10 term, in PySCF, with all electrons in x2c-TZVPPall and diffuse functions. The polarisability is the electronic part alone, from the dipole in small static fields."}, "checks_against_measurements": ["On 13 measured peak cross sections of main-group molecules (etchants, CO2 and halides of Si, Ga, Ge and Sn), BEB on Hartree–Fock's levels is off by a mean of 1.54 Å² (20.6%), and it misses the limits that were set beforehand (20% in values, 50% in their differences, and 85% of those with the right sign). Its mean signed error is -9.8%, and its largest is 3.71 Å². Its differences between related molecules are 38% off, and 10 of the 11 that are clearly not zero have the right sign. On those 13, BEB on G₀W₀'s levels is off by 22.7%, and misses the limits too. On 7 more (alcohols, oxides of nitrogen and C2H2), which are too few to judge, the two are off by 12.5% and 20.6%, or 16.1% and 19.5% with a rough value for SiMe4.", "The rates, and the cross sections away from the peak, aren't checked.", "On 240 measured photoelectron bands up to 20 eV, of 50 small closed-shell molecules with no metal (matched in order), G₀W₀ is off by a mean of 0.24 eV (1.6%) and at most 1.0 eV, which passes the limit of 3% that was set beforehand. On 58 measured first bands of closed shells, many with heavy atoms, G₀W₀ is off by a mean of 0.15 eV (1.3%) and at most 0.5 eV, which passes the limit of 3% that was set beforehand. Radicals' aren't checked.", "On 16 measured polarisabilities (of hydrides, halides, three metallocenes and OsO4), ωB97M-V is off by a mean of 0.31 Å³ (3.6%), which passes the limit of 6% that was set beforehand, as do its trends. It had no case like this one, so this counts as unchecked."], "vertical_ionisation_energy_eV": {"ωB97M-V": 7.86, "PBE0-D3(BJ)": 7.37, "r²SCAN-D4": 7.04, "B2GP-PLYP-D3(BJ)": 7.89}, "Hartree–Fock_orbitals_[binding_eV,kinetic_eV,electrons]": [[9.2, 43.6, 2, "moved to the ionisation energy"], [9.7, 41.5, 4], [11.8, 50.8, 2], [12.2, 43.2, 2], [13.1, 37.9, 4], [13.7, 33.7, 8], [14.2, 35.6, 4], [14.5, 27.6, 8], [14.8, 34.7, 2], [16.0, 33.8, 8], [16.5, 30.2, 6], [16.9, 28.3, 2], [17.6, 29.4, 4], [18.0, 31.8, 2], [19.3, 34.4, 2], [21.5, 39.7, 2], [22.6, 38.8, 4], [23.7, 34.2, 2], [25.6, 36.4, 8], [28.2, 39.6, 2], [32.1, 47.3, 4], [32.7, 45.1, 2], [36.4, 66.6, 2], [305.8, 436.0, 18], [422.3, 601.8, 6], [558.5, 794.3, 2]], "BEB_cross_section_Å²": {"8 eV": 0.0256, "10 eV": 0.486, "12 eV": 1.36, "15 eV": 3.66, "20 eV": 10.7, "30 eV": 22.1, "50 eV": 32.1, "70 eV": 34.6, "100 eV": 34.0, "200 eV": 27.3, "500 eV": 16.1, "1000 eV": 9.81}, "its_peak": {"eV": 78, "Å²": 34.7}, "BEB_rate_coefficient_for_Maxwellian_electrons_m³_per_s": {"kT = 2 eV": {"value": 8.3e-16, "with_the_methods'_highest_and_lowest_ionisation_energies": [8.2e-16, 1.1e-15]}, "kT = 3 eV": {"value": 6.1e-15, "with_the_methods'_highest_and_lowest_ionisation_energies": [6.1e-15, 7.2e-15]}, "kT = 5 eV": {"value": 4e-14, "with_the_methods'_highest_and_lowest_ionisation_energies": [4e-14, 4.3e-14]}, "kT = 10 eV": {"value": 2.2e-13, "with_the_methods'_highest_and_lowest_ionisation_energies": [2.2e-13, 2.3e-13]}}, "on_G₀W₀'s_levels": {"G₀W₀_levels_[binding_eV,kinetic_eV,electrons,make-up]": [[8.1, 45.1, 2, "73% N 2p"], [8.6, 42.7, 4, "68% N 2p"], [10.3, 55.0, 2, "58% O 2p, 23% C 2p"], [11.0, 47.8, 2, "39% O 2p, 29% C 2p"], [12.1, 38.9, 4, "33% C 2p, 33% N 2p"], [12.8, 34.1, 8, "52% C 2p, 33% H 1s"], [13.1, 34.6, 2, "44% C 2p, 32% H 1s"], [13.2, 39.3, 2, "46% C 2p, 23% H 1s"], [13.7, 28.2, 8, "58% C 2p, 37% H 1s"], [13.7, 31.7, 2, "48% C 2p, 31% H 1s"], [14.7, 34.4, 6, "54% C 2p, 20% H 1s"], [15.1, 31.1, 6, "52% C 2p, 23% H 1s"], [15.5, 29.7, 4, "52% C 2p, 22% H 1s"], [16.1, 29.3, 4, "42% C 2p, 26% N 2p"], [16.5, 32.0, 2, "43% C 2p"], [17.5, 34.1, 2, "37% C 2p"], [19.3, 41.1, 2, "28% H 1s, 26% C 2s"], [20.1, 40.0, 4, "31% H 1s, 24% C 2s"], [21.0, 34.4, 2, "24% C 2s, 23% H 1s"], [22.6, 37.5, 6, "48% C 2s, 31% H 1s"], [22.8, 37.4, 2, "47% C 2s, 31% H 1s"], [24.5, 41.0, 2, "52% C 2s, 21% H 1s"], [27.4, 47.2, 6, "44% N 2s, 24% C 2s"], [30.6, 65.8, 2, "60% O 2s"], [279.8, 435.5, 18, "99% C 1s", "DFT's"], [391.3, 601.3, 6, "100% N 1s", "DFT's"], [522.2, 793.8, 2, "100% O 1s", "DFT's"]], "BEB_cross_section_Å²": {"10 eV": 0.759, "12 eV": 1.95, "15 eV": 5.43, "20 eV": 14.1, "30 eV": 26.9, "50 eV": 37.5, "70 eV": 39.7, "100 eV": 38.7, "200 eV": 30.7, "500 eV": 17.9, "1000 eV": 10.9}, "its_peak": {"eV": 74, "Å²": 39.8}, "BEB_rate_coefficient_for_Maxwellian_electrons_m³_per_s": {"kT = 2 eV": 1.2e-15, "kT = 3 eV": 8.4e-15, "kT = 5 eV": 5.2e-14, "kT = 10 eV": 2.7e-13}, "agreement": "Its first level, at 8.11 eV, is 3% above ωB97M-V's vertical ionisation energy. Its peak is 15% above that on Hartree–Fock's levels, and its rate at kT = 3 eV is 38% above theirs."}, "in_ωB97M-V": {"dipole_moment_D": 0.98, "mean_polarisability_Å³": 24.5}, "atoms_in_ωB97X-D3(BJ)_Å": "Si 0.000 0.000 0.000; C -2.277 1.506 -0.471; N -1.624 0.471 0.305; C -2.338 0.133 1.519; H -3.299 1.196 -0.765; H -2.371 2.456 0.092; H -1.709 1.711 -1.389; H -1.808 -0.656 2.070; H -3.357 -0.236 1.293; H -2.448 1.006 2.193; C -0.960 -2.613 0.265; N 0.099 -1.647 0.467; C 1.394 -2.259 0.701; H -0.720 -3.320 -0.555; H -1.131 -3.218 1.176; H -1.900 -2.107 0.009; H 1.697 -2.915 -0.139; H 1.381 -2.877 1.618; H 2.165 -1.485 0.821; C 1.067 1.511 -2.100; N 0.427 0.302 -1.628; C -0.142 -0.513 -2.680; H 1.890 1.274 -2.799; H 0.360 2.175 -2.639; H 1.489 2.069 -1.253; H -0.951 0.010 -3.229; H 0.628 -0.801 -3.421; H -0.565 -1.440 -2.265; C 0.370 2.547 2.373; C 0.973 1.154 2.227; C 2.332 1.036 2.906; O 1.136 0.847 0.844; H 1.042 3.296 1.926; H -0.600 2.603 1.857; H 0.217 2.803 3.434; H 0.288 0.417 2.688; H 2.733 0.017 2.795; H 2.255 1.265 3.981; H 3.044 1.739 2.446", "run_times": ["ωB97X-D3(BJ) relaxations of a neutral species, with its vibrations, and its single points in four functionals and with spin–orbit coupling, and its ions at that structure, its Hartree–Fock orbitals and its dipole in small fields, in PySCF (39 atoms): 6,032 s on 16 vCPUs (AMD EPYC).", "ωB97X-D3(BJ) single points of a neutral and its cation, with the neutral's Hartree–Fock orbitals and G0W0 levels, in PySCF (39 atoms): 920 s on 32 vCPUs (AMD EPYC)."]}